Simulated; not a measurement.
{"formula": "Be2(BO3)(OH)", "space_group": "Pbca", "property": "orbital make-up of the electronic states", "method": {"name": "r²SCAN, with Löwdin's projections of the states", "program": "our DFT code", "known_error": "In our tests on 61 crystals, our DFT code and VASP agreed within 0.05 eV on a centre and 1 point on a share nine times in ten, but another choice of orbitals often changes a share by 10 to 60% of itself, and typically moves a centre by 0.1 eV, or by 0.3 for an early metal's d and 0.7 for a metal's p."}, "notes": ["Our DFT code projects the states on free atoms' orbitals, made orthogonal by Löwdin's method, and our own script averages over energy, so counts and shares are approximate.", "A shell's centre is the mean energy of the middle 80% of its filled states, over all its element's atoms, and its marks are the means around their 10% and 90% points. Its count includes its share of the bonds, so a formally empty shell has one too.", "What a shell has below the lowest energy that is counted, as in the 2s bands of N, O and F, is left out, so its count can be short.", "Energies are from the valence-band top, and states are counted down to −12 eV. A shell may have gaps between its marks, so its centre is a mean and needn't be a level. Weight in a distant band can pull a mark far out, and the centre too.", "The shares of the highest filled and the lowest empty state are means over any states that are degenerate with them. Those within 0.3 eV can differ, since a flatter band nearby can outweigh that state.", "The remaining notes are on the crystal's structure and ground state.", "The gap in r²SCAN is typically 20 to 30% too narrow, by our tests."], "caution": "Some of these results are doubtful; see the notes after them.", "values": {"filled_shells": {"H 1s": {"electrons_per_atom": 0.3, "centre_eV": -5.29, "lower_mark_eV": -6.2, "upper_mark_eV": -3.3}, "B 2p": {"electrons_per_atom": 1.1, "centre_eV": -4.33, "lower_mark_eV": -6.1, "upper_mark_eV": -2.0}, "O 2p": {"electrons_per_atom": 5.0, "centre_eV": -2.93, "lower_mark_eV": -6.2, "upper_mark_eV": -0.6}}, "shares_within_0.3_eV_of_the_valence_band_top_percent": {"O 2p": 98, "the rest": 2}, "shares_within_0.3_eV_of_the_conduction_band_bottom_percent": {"H 1s": 16, "O 2p": 4, "B 2p": 2, "the rest": 78}, "shares_of_the_highest_filled_state_percent": {"O 2p": 99, "the rest": 1}, "shares_of_the_lowest_empty_state_percent": {"H 1s": 18, "O 2p": 3, "B 2p": 1, "the rest": 79}}, "structure": {"cell": {"a": 4.426, "b": 9.762, "c": 12.139}, "sites": [["Be", "8c", 0.2227, 0.2365, 0.068], ["Be", "8c", 0.24, 0.0015, 0.1889], ["H", "8c", 0.0396, 0.186, 0.7237], ["B", "8c", 0.2267, 0.1057, 0.3933], ["O", "8c", 0.0825, 0.6, 0.1026], ["O", "8c", 0.1173, 0.687, 0.4658], ["O", "8c", 0.1187, 0.5368, 0.3125], ["O", "8c", 0.2051, 0.1618, 0.6746]], "relaxed_in": "r²SCAN", "starting_structure": "a calculated one from the Materials Project"}, "ground_state": {"method": "r²SCAN", "program": "our DFT code", "energy_above_hull_meV_per_atom": 0, "magnetic_order": "none"}, "notes_on_the_results": {"notes": ["The rest of the states lies in shells that aren't named, such as most elements' outer s, or in no orbital, as between the atoms. At the conduction-band bottom it is so large that the named shells are a poor description."]}, "run_times": {"this_property": ["Our DFT code, r²SCAN single point with density of states (64 atoms, 54 k-points, 390-point k-mesh for the density of states): 87 s on 16 vCPUs (AMD EPYC)."]}}